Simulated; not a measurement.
{"material": "amorphous In₇₈Ga₁₆Zn₆ oxide", "family": "amorphous oxide semiconductors", "design": {"base": "In", "second": "Zn", "second_percent": 6, "third": "Ga", "third_percent": 16, "fourth": null, "fourth_percent": 0}, "nominal_atomic_percent": {"Ga": 6.48, "In": 31.58, "O": 59.51, "Zn": 2.43}, "method": "One cell of this glass, which learned potentials quenched from the melt and DFT then relaxed. One cell's values scatter about the glass's. Springs kept the hot anions from pairing. So fast a quench leaves more disorder than a real glass has, and the composition may really crystallise or unmix. VASP then calculated the cells in r²SCAN+rVV10 at one k-point, without spin. A cell counts as relaxed if no force is over 0.15 eV/Å. A learned potential proposes how the ions follow a strain or a field, and directions in which it slides are pinned. That can leave one cell's modulus a fifth too high. The moduli are Voigt's averages, an upper bound. Neighbours are counted within 1.32 times the cation's usual distance to its three nearest anions, and their means are over the cations. The mean bond length averages each kind of bond's median. The formation energy is from the elements' crystals and molecules, whose runs had their own cutoff and k-meshes, with no correction. The electrons' responses are plain r²SCAN's. ε∞ is from our DFT code, by perturbation theory on a 3×3×3 mesh, with the cells as VASP had relaxed them. The ions' part of κ is VASP's, with Born charges from a finite field at one k-point. The spectrum is VASP's, of independent electrons on a 3×3×3 mesh, with the empty bands raised by HSE06's shift. Tauc's line is fitted where α is 30,000 to 200,000 per cm, and no gap is given where it ends well below the cells' lowest transitions. The index is at 633 nm, from our DFT code's ε∞, with that spectrum's dispersion.", "check_against_measurements": {"summary": "Against measurements on dense films and bulk glasses of oxides and oxynitrides, this method's mean error, and its root-mean-square error in a change, were: density 1% low and 5% (45 cases); Young's modulus 18% low and 21% (29 cases); index 1% high and 3% (34 cases); dielectric constant κ 3% low and 37% (76 cases); Tauc gap 13% low and 23% (31 cases, and 1 with no value). Over amorphous materials of all sorts, they were 1% high and 2% for 50 bond lengths, and 1% high and 13% for 53 coordination numbers. No formation energy or thermal conductivity was compared. Those cases had ε∞ from VASP's finite field at one k-point, so the index and κ with our DFT code's ε∞ haven't been compared with measurements.", "properties": {"density": {"bar": "met", "least_change_taken_as_resolved": "12%"}, "Young's modulus": {"bar": "missed, with an error in a change of 21% (23% among films), against a bar of 11% and 64% for predicting no change", "least_change_taken_as_resolved": "26%"}, "refractive index": {"bar": "missed, with an error in a change of 4.1% among films, against a bar of 3.5% and 19% for predicting no change", "least_change_taken_as_resolved": "7%"}, "dielectric constant κ": {"bar": "missed, with an error in a change of 37% (45% among films), against a bar of 15% and 90% for predicting no change", "least_change_taken_as_resolved": "57%"}, "mean bond length": {"bar": "missed, with an error in a change of 2.7% among films, against a bar of 2% and 22% for predicting no change", "least_change_taken_as_resolved": "4%"}, "mean coordination number": {"bar": "missed, with an error in a change of 13% (15% among films), against a bar of 10% and 69% for predicting no change", "least_change_taken_as_resolved": "17%"}}}, "atoms_in_the_cell": {"Ga": 6, "In": 32, "O": 60, "Zn": 3}, "density_g_per_cm3": 6.656, "youngs_modulus_gpa": 118.992, "mean_coordination": 5.488, "mean_bond_length_angstrom": 2.123, "formation_energy_ev_per_atom": -1.814, "static_dielectric_constant": 16.844, "refractive_index": 2.155, "bulk_modulus_gpa": 106.493, "shear_modulus_gpa": 45.286, "electronic_dielectric_constant": 4.38, "hse06_gap_between_levels_at_gamma_ev": 2.352, "failures": [], "structure_from_the_learned_potential": {"cubic_cell_side_angstrom": 10.987, "positions_angstrom": {"Ga": [[2.306, 3.124, 1.066], [9.207, 8.44, 2.643], [7.522, 9.786, 0.193], [6.081, 3.76, 9.045], [4.282, 7.034, 2.247], [1.779, 2.066, 5.507]], "In": [[2.207, 4.689, 3.735], [3.425, 8.411, 5.034], [10.219, 5.476, 1.635], [2.285, 10.94, 2.52], [8.707, 6.078, 7.669], [7.437, 5.633, 3.186], [3.19, 10.77, 7.824], [10.52, 2.756, 7.947], [5.44, 10.075, 2.357], [5.756, 5.755, 6.43], [10.258, 0.328, 5.234], [1.048, 8.262, 8.14], [1.512, 7.829, 1.678], [5.272, 3.885, 1.132], [9.753, 7.891, 10.212], [0.906, 0.014, 10.406], [4.071, 9.054, 10.482], [5.601, 0.063, 5.395], [2.524, 5.351, 6.739], [10.346, 5.135, 5.064], [7.823, 3.031, 5.997], [9.132, 10.814, 8.22], [7.689, 1.427, 2.776], [10.834, 2.446, 2.915], [6.182, 8.994, 8.014], [8.228, 8.667, 5.464], [6.638, 6.69, 10.957], [3.005, 2.985, 9.138], [0.339, 8.16, 4.826], [0.753, 5.303, 9.575], [5.336, 1.039, 10.493], [8.942, 2.518, 10.629]], "O": [[1.691, 8.831, 6.291], [1.03, 0.939, 4.028], [10.581, 6.752, 8.475], [7.165, 10.162, 6.547], [4.316, 4.67, 7.759], [1.417, 3.888, 7.937], [10.691, 7.276, 2.812], [6.852, 0.348, 0.923], [4.175, 0.468, 3.611], [2.301, 4.315, 10.597], [9.818, 9.565, 3.996], [9.046, 9.027, 0.915], [6.887, 2.747, 10.435], [9.027, 1.849, 4.421], [1.375, 1.539, 1.284], [2.283, 6.509, 8.561], [4.49, 9.589, 6.464], [7.08, 7.355, 6.852], [8.222, 5.88, 1.193], [0.249, 6.692, 0.212], [9.288, 2.036, 1.598], [0.43, 1.416, 6.629], [10.173, 1.142, 9.635], [1.961, 9.012, 3.571], [9.344, 4.613, 3.345], [8.626, 1.775, 7.513], [4.984, 10.494, 9.119], [5.644, 5.845, 1.933], [0.658, 3.448, 4.616], [5.91, 2.145, 5.469], [1.185, 9.789, 1.067], [7.795, 7.714, 3.571], [6.157, 8.646, 0.735], [3.412, 7.483, 0.646], [5.413, 5.03, 10.297], [0.834, 4.134, 1.972], [8.1, 6.901, 9.524], [3.126, 3.572, 5.354], [9.657, 7.05, 5.743], [3.267, 1.196, 6.339], [6.898, 10.715, 3.706], [2.186, 1.11, 9.181], [4.974, 2.313, 8.576], [2.673, 6.447, 2.868], [2.407, 9.424, 9.221], [4.027, 10.642, 0.908], [3.512, 3.534, 2.499], [5.224, 7.624, 9.32], [6.955, 4.81, 5.017], [1.225, 6.081, 5.215], [3.995, 6.526, 5.709], [6.29, 2.944, 2.654], [4.023, 2.509, 0.145], [10.688, 9.501, 9.295], [4.787, 8.38, 3.393], [10.042, 4.006, 9.697], [7.063, 4.508, 7.713], [9.511, 4.291, 6.728], [7.748, 9.778, 9.378], [9.847, 9.779, 6.575]], "Zn": [[4.476, 2.762, 6.648], [3.982, 6.108, 9.373], [4.69, 2.399, 3.712]]}}, "structure_relaxed_by_dft": {"cubic_cell_side_angstrom": 10.94, "positions_angstrom": {"Ga": [[2.303, 3.138, 1.01], [9.146, 8.375, 2.64], [7.468, 9.751, 0.216], [6.042, 3.764, 9.022], [4.281, 6.99, 2.219], [1.825, 2.038, 5.439]], "In": [[2.218, 4.685, 3.702], [3.414, 8.37, 4.999], [10.163, 5.432, 1.591], [2.289, 10.904, 2.485], [8.665, 6.052, 7.616], [7.396, 5.558, 3.166], [3.141, 10.703, 7.768], [10.511, 2.714, 7.921], [5.414, 10.066, 2.361], [5.726, 5.716, 6.427], [10.247, 0.311, 5.209], [0.997, 8.259, 8.102], [1.479, 7.795, 1.676], [5.288, 3.823, 1.12], [9.684, 7.861, 10.179], [0.901, 0.039, 10.359], [4.032, 9.026, 10.436], [5.594, 0.061, 5.394], [2.534, 5.387, 6.751], [10.311, 5.11, 5.03], [7.827, 3.019, 5.978], [9.06, 10.751, 8.167], [7.644, 1.437, 2.816], [10.782, 2.448, 2.894], [6.13, 8.922, 7.994], [8.179, 8.635, 5.438], [6.583, 6.659, 10.878], [3.032, 2.992, 9.043], [0.339, 8.132, 4.821], [0.726, 5.289, 9.502], [5.309, 1.028, 10.418], [8.901, 2.501, 10.601]], "O": [[1.714, 8.828, 6.278], [1.047, 0.932, 3.981], [10.512, 6.733, 8.429], [7.165, 10.129, 6.571], [4.276, 4.512, 7.64], [1.415, 3.89, 7.864], [10.636, 7.208, 2.807], [6.788, 0.37, 0.943], [4.174, 0.495, 3.597], [2.35, 4.386, 10.502], [9.772, 9.524, 3.973], [9.0, 9.002, 0.925], [6.856, 2.796, 10.465], [9.021, 1.84, 4.416], [1.361, 1.544, 1.234], [2.269, 6.521, 8.544], [4.492, 9.517, 6.434], [7.035, 7.327, 6.808], [8.186, 5.876, 1.167], [0.252, 6.675, 0.197], [9.242, 1.976, 1.6], [0.482, 1.389, 6.59], [10.127, 1.148, 9.592], [1.936, 8.993, 3.563], [9.309, 4.547, 3.312], [8.611, 1.76, 7.478], [4.93, 10.432, 9.062], [5.633, 5.8, 1.919], [0.685, 3.446, 4.591], [5.956, 2.113, 5.465], [1.183, 9.738, 1.05], [7.734, 7.645, 3.568], [6.091, 8.606, 0.745], [3.387, 7.349, 0.564], [5.329, 5.005, 10.266], [0.834, 4.127, 1.925], [8.036, 6.895, 9.453], [3.226, 3.451, 5.149], [9.615, 7.012, 5.714], [3.308, 1.18, 6.311], [6.906, 10.631, 3.719], [2.161, 1.143, 9.107], [5.026, 2.251, 8.56], [2.657, 6.463, 2.868], [2.348, 9.408, 9.21], [3.975, 10.59, 0.911], [3.509, 3.584, 2.412], [5.149, 7.557, 9.29], [6.95, 4.788, 5.024], [1.243, 6.066, 5.214], [3.99, 6.475, 5.649], [6.277, 2.983, 2.711], [3.987, 2.488, 0.108], [10.599, 9.479, 9.268], [4.75, 8.358, 3.35], [10.013, 3.987, 9.686], [7.046, 4.508, 7.704], [9.503, 4.262, 6.71], [7.673, 9.758, 9.354], [9.852, 9.7, 6.552]], "Zn": [[4.518, 2.742, 6.614], [3.741, 6.141, 9.762], [4.609, 2.475, 3.767]]}}, "run_times": ["r²SCAN response to a field in our DFT code, 4 runs (99 to 101 atoms): 27 to 30 s each on one H100."]}